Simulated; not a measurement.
{"formula": "Ba4Zn3Ga5", "space_group": "P-6m2", "property": "relaxed structure and formation energy", "method": {"name": "r²SCAN", "program": "dft", "known_error": "On alloys and other crystals with few anions or none in our tests, it missed measured formation enthalpies by 0.05 eV per atom and volumes by 1.5% on average. Its competing phases and elements may have used any of our builds. Put on one zero, their energies agreed within 0.13 meV per atom in nine of ten, but about one magnetic run in fifty ended in another state."}, "notes": ["A learned potential took the relaxation's first steps, and DFT finished it. No distortion of lower symmetry was looked for, except any that an order of spins or orbitals brings, so the crystal may be unstable against one.", "The hull is built from a list of measured and predicted phases of these elements, in the same method. Most of those were relaxed by a learned potential and then loosely by DFT, which in a few left the potential's cell as it was.", "The states at the Fermi level are averaged over about 0.1 eV.", "A label such as Ba1 counts that element's sites, in the structure's order.", "The formation energy is relative to bcc Ba, hcp Zn and α-Ga.", "Our list of phases has no other structure of this formula, so none was compared."], "caution": "Some of these results are doubtful; see the notes after them.", "values": {"formation_energy_eV_per_atom": -0.426, "energy_above_hull_meV_per_atom": 30, "cohesive_energy_eV_per_atom": 2.66, "band_gap_eV": 0.0, "states_at_fermi_level_per_eV_per_atom": 0.53, "unenhanced_sommerfeld_coefficient_mJ_per_K2_per_mol_of_atoms": 1.25, "density_g_per_cm3": 5.28, "volume_Å3_per_atom": 28.69, "magnetic_order": "ferrimagnetic", "kind_of_order_is_decided_in_this_method": false, "net_moment_μB_per_formula_unit": 0.12, "dimensions_of_bonding": 3, "is_polar": false, "nearest_neighbours_Å": {"Ga–Ga": 2.54, "Zn–Ga": 2.54, "Ba–Ga": 3.6, "Ba–Zn": 3.6}, "neighbours": {"Ba1": "6 Ga at 3.61 Å, 6 Zn at 3.61 Å and 6 Ba at 4.40 Å", "Ba2": "3 Zn at 3.60 Å, 9 Ga (3 at 3.60 and 6 at 3.61 Å) and 6 Ba at 4.40 Å", "Zn1 and Zn2": "3 Ga at 2.54 Å and 6 Ba at 3.60 to 3.61 Å", "Ga1 and Ga3": "3 Ga at 2.54 Å and 6 Ba at 3.61 Å", "Ga2 and Ga4": "3 Zn at 2.54 Å and 6 Ba at 3.60 to 3.61 Å"}, "lowest_mixture_of_other_formulas": [{"formula": "Ba5Ga6", "space_group": "P6_3/mcm", "share_of_atoms": 0.412, "formation_energy_eV_per_atom": -0.515, "structure_is_from": "the Materials Project"}, {"formula": "BaZn5", "space_group": "Cmcm", "share_of_atoms": 0.3, "formation_energy_eV_per_atom": -0.26, "structure_is_from": "the Materials Project"}, {"formula": "BaGa2", "space_group": "P6/mmm", "share_of_atoms": 0.287, "formation_energy_eV_per_atom": -0.577, "structure_is_from": "the Materials Project"}], "energy_above_that_mixture_meV_per_atom": 30}, "structure": {"cell": {"a": 4.402, "c": 20.513}, "sites": [["Ba", "2g", 0, 0, 0.1253], ["Ba", "2g", 0, 0, 0.3747], ["Zn", "1c", "1/3", "2/3", 0], ["Zn", "2i", "2/3", "1/3", 0.2502], ["Ga", "1d", "1/3", "2/3", 0.5], ["Ga", "1e", "2/3", "1/3", 0], ["Ga", "1f", "2/3", "1/3", 0.5], ["Ga", "2h", "1/3", "2/3", 0.2501]], "relaxed_in": "r²SCAN", "before_relaxation": {"source": "a calculated one, made by putting other elements into a structure from the Materials Project or the Crystallography Open Database and relaxing it with the learned potential PET-OMat", "space_group": "P-6m2", "cell": {"a": 4.444, "c": 20.786}, "sites": [["Ba", "2g", 0, 0, 0.1253], ["Ba", "2g", 0, 0, 0.376], ["Zn", "1c", "1/3", "2/3", 0], ["Zn", "2i", "2/3", "1/3", 0.2505], ["Ga", "1d", "1/3", "2/3", 0.5], ["Ga", "1e", "2/3", "1/3", 0], ["Ga", "1f", "2/3", "1/3", 0.5], ["Ga", "2h", "1/3", "2/3", 0.2507]]}}, "notes_on_the_results": {"notes": ["The magnetic order is undecided, since a rougher run with opposed spins, which are slight within the atomic spheres, ended near or below parallel spins and wasn't followed up. DFT often gives a metal weak moments that the real one lacks, so this one's may not be real."]}, "run_times": {"relaxation_and_ground_state": ["The learned potential PET-MAD, first guess at the structure, which DFT may not use (12 atoms): 11 s on 4 vCPUs (Intel Xeon).", "r²SCAN single point, 7 runs (12 atoms): from 15 s (128 k-points, light settings) to 46 s (128 k-points, spin-polarised, light settings) on 4 vCPUs (AMD EPYC), summing to 3.6 min.", "r²SCAN single point, 4 runs (spin-polarised): from 24 s to 27 s (both of those: 24 atoms, 64 k-points, light settings) on 16 vCPUs (AMD EPYC), summing to 1.7 min.", "r²SCAN relaxation, 6 runs (12 atoms): from 13 s (363 k-points, 4 steps) to 59 s (162 k-points, spin-polarised, 6 steps) on 16 vCPUs (AMD EPYC), summing to 3.3 min.", "r²SCAN single point with band energies (12 atoms, 363 k-points, bands at 90 k-points, spin-polarised): 46 s on 16 vCPUs (AMD EPYC).", "Together these used 1.8 vCPU-hours."]}}